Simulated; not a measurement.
{"formula": "BiInO3", "space_group": "Pna2_1", "property": "second-order optical susceptibility", "method": {"name": "r²SCAN perturbation theory to third order, for the electrons at low frequency with the ions held", "program": "The DFT code, with our own scripts for the figures over directions", "known_error": "In our tests on 17 crystals with gaps over 1.5 eV in r²SCAN, a main entry was typically 15% from the one measured with infrared light and at worst 3 times it, in NaNO₂, and small entries were far rougher."}, "notes": ["The response has local fields but no excitons, and keeps r²SCAN's own gap, which is about 3.6 eV on its k-mesh, though a mesh can miss the band edges.", "d is half of χ⁽²⁾, in Voigt's notation with x, y and z along a, b and c. Symmetry, and Kleinman's at low frequency, gives the entries that aren't listed, and all change sign in the inverted crystal.", "A powder's d is Kurtz and Perry's root mean square over orientations, which ignores phase matching. The largest d is a size, without its sign.", "Where a cation has a lone pair, as Pb, Bi and Sn can, r²SCAN can greatly overstate the polar distortion, as it did in PbTiO₃ and Sn₂P₂S₆.", "The tests that give the known error had no compound of Bi.", "The values leave out spin–orbit coupling.", "The remaining notes are on the crystal's structure and ground state.", "With spin–orbit coupling a gap in r²SCAN is usually too narrow, so it needn't be nearer the real one than the gap without."], "structure": {"cell": {"a": 5.964, "b": 5.624, "c": 8.437}, "sites": [["Bi", "4a", 0.062, 0.0049, 0], ["In", "4a", 0.0023, 0.5024, 0.2208], ["O", "4a", 0.0457, 0.6109, 0.4619], ["O", "4a", 0.1671, 0.163, 0.2253], ["O", "4a", 0.2046, 0.1971, 0.6427]], "relaxed_in": "r²SCAN", "starting_structure": "a calculated one from the Materials Project"}, "values": {"powder_d_pm_per_V": 4.62, "largest_d_with_pump_and_harmonic_polarised_alike_pm_per_V": 9.79, "light_polarised_for_that_d": "along c", "d_pm_per_V": {"d33": -9.79, "d31": -1.84, "d32": -0.24}, "refractive_indices_for_light_polarised": {"along a": 2.343, "along b": 2.373, "along c": 2.28}, "miller_ratio_pm_per_V": 0.053}, "ground_state": {"method": "r²SCAN", "program": "dft", "energy_above_hull_meV_per_atom": 29, "magnetic_order": "none"}, "notes_on_the_results": {"notes": ["Miller's ratio is the powder's d over the cube of the mean linear susceptibility. The run bounds its own numerical error at 0.13 pm/V in an entry of d.", "The remaining notes are on the crystal's structure and ground state.", "Without spin–orbit coupling, a wide gap in r²SCAN of an oxide of Bi is typically within about 10% of the measured edge of absorption."]}, "run_times": {"this_property": ["r²SCAN DFPT Raman tensors and χ⁽²⁾ with their ground state (20 atoms, 18 k-points, 144-point k-mesh for the field's response in a reduced basis): 8.7 min on 16 vCPUs (AMD EPYC)."]}}